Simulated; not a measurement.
{"formula": "MgCoO2", "space_group": "P2_1/m", "property": "effective masses", "method": {"name": "r²SCAN+U without spin–orbit coupling or phonons, as the bare bands' conductivity masses, averaged over each edge's carriers at 300 K", "program": "The DFT code and BoltzTraP2 26.3.1"}, "notes": ["A carrier's mass is the harmonic mean over directions.", "The distance to the next band is the least at one k-point, among the states within 0.1 eV of the edge.", "The moments are held in their order, which a real crystal may have lost at 300 K. Another order, even of nearly the same energy, can halve or double a heavy mass.", "Values are capped at 50 mₑ. A heavier mass is only rough, and the interpolation's noise can make it far too light.", "These masses can depend strongly on the U, and with the same U two codes differed by a quarter in one of our tests. Real carriers in such a crystal may hop as small polarons, which are left out.", "The remaining notes are on the crystal's structure and ground state.", "In our tests on oxides, the gap in r²SCAN with a U missed measured ones by 0.5 eV on average, and was about as often too wide as too narrow.", "r²SCAN+U can choose the wrong magnetic order, or give one to a crystal that really has none."], "caution": "Some of these results are doubtful; see the notes after them.", "structure": {"cell": {"a": 7.312, "b": 2.997, "c": 7.345, "beta": 109.43}, "sites": [["Mg", "2e", 0.0616, 0.25, 0.1891], ["Mg", "2e", 0.8117, 0.25, 0.4344], ["Co", "2e", 0.3124, 0.25, 0.94], ["Co", "2e", 0.5637, 0.25, 0.6857], ["O", "2e", 0.0603, 0.25, 0.685], ["O", "2e", 0.3072, 0.25, 0.439], ["O", "2e", 0.5646, 0.25, 0.1895], ["O", "2e", 0.8178, 0.25, 0.936]], "relaxed_in": "r²SCAN+U (U = 2.3 eV on Co)", "starting_structure": "a calculated one from the Materials Project"}, "values": {"electron_mass_mₑ": 12, "electron_masses_by_direction_mₑ": {"along b": 4.4, "along a": "over 50", "normal to the ab plane": "over 50"}, "electron_density_of_states_mass_mₑ": 8.2, "effective_density_of_conduction_states_at_300_K_per_cm3": 5.9e+20, "distance_to_the_next_conduction_band_of_its_spin_eV": 0.08, "hole_mass_mₑ": 7.7, "hole_masses_by_direction_mₑ": {"along b": 3.5, "at 16° from c": 13, "at 16° from the normal to the bc plane": 32}, "hole_density_of_states_mass_mₑ": 12, "effective_density_of_valence_states_at_300_K_per_cm3": 1.1e+21, "distance_to_the_next_valence_band_of_its_spin_eV": 0.0}, "ground_state": {"method": "r²SCAN+U", "program": "dft", "energy_above_hull_meV_per_atom": 4, "magnetic_order": "antiferromagnetic"}, "notes_on_the_results": {"notes": ["Electrons: 4.44 mₑ along b, 55 along a and 200 normal to the ab plane, with a harmonic mean of 12.1. Their density-of-states mass, with all bands and valleys, is 8.23 mₑ. At the edge's own wavevector, the next band of its spin lies 0.13 eV higher. Among the states within 0.1 eV of the edge, that vertical distance falls to about 0.08 eV.", "Two bands of one spin meet at the valence top, to within 5 meV.", "The magnetic cell is twice as large as the crystal's primitive cell. That folds the bands, so the next band can be the same one, brought from another wavevector."], "on_the_method": {"known_error": "We have no test on magnets or on bands as narrow as its electrons' and holes', whose masses depend strongly on the functional and the U, and whose real carriers often hop as small polarons."}}, "run_times": {"this_property": ["r²SCAN+U single point with band energies, 4 runs (32 atoms, 120 k-points, spin-polarised): from 36 s (bands at 59 k-points) to 1.7 min (bands at 320 k-points) on 16 vCPUs (AMD EPYC), summing to 5.5 min.", "BoltzTraP2, band interpolation and Boltzmann transport (32 atoms, 20 bands, 309 irreducible k-points): 7 s on 4 vCPUs (Intel Xeon).", "Together these used 89 vCPU-minutes."]}}